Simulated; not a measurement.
{"formula": "Cu2SnS3", "space_group": "Imm2", "property": "orbital make-up of the electronic states", "method": {"name": "r²SCAN, with Löwdin's projections of the states", "program": "our DFT code", "known_error": "In our tests on 61 crystals, our DFT code and VASP agreed within 0.05 eV on a centre and 1 point on a share nine times in ten, but another choice of orbitals often changes a share by 10 to 60% of itself, and typically moves a centre by 0.1 eV, or by 0.3 for an early metal's d and 0.7 for a metal's p."}, "notes": ["Our DFT code projects the states on free atoms' orbitals, made orthogonal by Löwdin's method, and our own script averages over energy, so counts and shares are approximate.", "A shell's centre is the mean energy of the middle 80% of its filled states, over all its element's atoms, and its marks are the means around their 10% and 90% points. Its count includes its share of the bonds, so a formally empty shell has one too.", "Energies are from the Fermi level, and states are counted down to −12 eV, or −17 for Sn 5s, Sn 5p and S 3p. A shell may have gaps between its marks, so its centre is a mean and needn't be a level. Weight in a distant band can pull a mark far out, and the centre too.", "Densities of states are of both spins, and are converged to about 5%, except beside narrow peaks and in dips. Those at the Fermi level are averaged over about 0.1 eV, so beside a steep edge they take in its tail.", "The rest of the states lies in shells that aren't named, such as most elements' outer s, or in no orbital, as between the atoms. Most metals' empty p shells aren't projected on, so their neighbours' counts and shares take in part of that weight.", "These states are calculated without spin–orbit coupling, which would split Sn 5p.", "The remaining notes are on the crystal's structure and ground state.", "r²SCAN puts Cu's and Ag's filled d levels too high, so such a compound's gap is typically 0.6 to 1.1 eV too narrow, and can close."], "structure": {"cell": {"a": 3.877, "b": 11.489, "c": 5.384}, "sites": [["Cu", "4d", 0, 0.3289, 0], ["Sn", "2a", 0, 0, 0.0295], ["S", "2b", 0, 0.5, 0.2325], ["S", "4d", 0, 0.1761, 0.2736]], "relaxed_in": "r²SCAN", "starting_structure": "a calculated one from the Alexandria database"}, "values": {"filled_shells": {"Cu 3d": {"electrons_per_atom": 9.7, "centre_eV": -2.26, "lower_mark_eV": -4.4, "upper_mark_eV": -1.1}, "Sn 5s": {"electrons_per_atom": 1.3, "centre_eV": -9.11, "lower_mark_eV": -15.1, "upper_mark_eV": -3.7}, "Sn 5p": {"electrons_per_atom": 1.9, "centre_eV": null, "lower_mark_eV": null, "upper_mark_eV": -2.1}, "S 3p": {"electrons_per_atom": 4.8, "centre_eV": -4.57, "lower_mark_eV": -6.8, "upper_mark_eV": -1.3}}, "states_at_the_fermi_level_per_eV_per_atom": 0.014, "mean_states_per_eV_per_atom_in_ranges_from_the_fermi_level": {"−1.5 to 0 eV": 0.67, "−0.3 to 0 eV": 0.11, "0 to 0.3 eV": null, "0 to 1.5 eV": 0.22}, "shares_at_the_fermi_level_percent": {"S 3p": 47, "Cu 3d": 45, "Sn 5s": 2, "Sn 5p": 1, "the rest": 4}, "states_at_the_fermi_level_per_eV_per_atom_of_its_element": {"Cu 3d": 0.019, "Sn 5s": 0.002, "Sn 5p": 0.001, "S 3p": 0.013}}, "ground_state": {"method": "r²SCAN", "program": "our DFT code", "energy_above_hull_meV_per_atom": 19, "magnetic_order": "none"}, "notes_on_the_results": {"notes": ["Part of Sn 5p lies far down, among the s bands, which pull its lower mark down to −14.5 eV, and can pull its centre too, which comes out at −6.85 eV, so neither is given as a value.", "No mean is given from 0 to 0.3 eV, since so many states lie near the range's far end that the table's steps of 0.05 eV, with a slight error in the Fermi level, could change it by over a tenth.", "Within 1.5 eV of the Fermi level the density of states, per eV and atom and averaged over about 0.1 eV, is highest (1.25) at −1.25 eV. It stays above half of that from −2.63 to −0.68 eV, which reaches beyond those 1.5 eV. Unaveraged, it is under 0.002, as in a gap or a very light band, from about +1.27 to +1.57 eV."]}, "run_times": {"this_property": ["Our DFT code, r²SCAN single point with density of states (6 atoms, 10×10×10 k-mesh, 18×18×18 k-mesh for the density of states): 34 s on 16 vCPUs (AMD EPYC)."]}}